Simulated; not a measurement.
{"formula": "RhPtZnAl", "space_group": "F-43m", "property": "orbital make-up of the electronic states", "method": {"name": "r²SCAN, with Löwdin's projections of the states", "program": "our DFT code", "known_error": "In our tests on 61 crystals, our DFT code and VASP agreed within 0.05 eV on a centre and 1 point on a share nine times in ten, but another choice of orbitals often changes a share by 10 to 60% of itself, and typically moves a centre by 0.1 eV, or by 0.3 for an early metal's d and 0.7 for a metal's p."}, "notes": ["Our DFT code projects the states on free atoms' orbitals, made orthogonal by Löwdin's method, and our own script averages over energy, so counts and shares are approximate.", "A shell's centre is the mean energy of the middle 80% of its filled states, over all its element's atoms, and its marks are the means around their 10% and 90% points. Its count includes its share of the bonds, so a formally empty shell has one too.", "In our tests against measurement (in arXiv:1505.05245 and arXiv:2007.11150), r²SCAN put the d states of Zn and Cd 1.6 to 3.2 eV too high.", "Energies are from the Fermi level, and states are counted down to −12 eV, or −17 for Zn 3d and Al 3p. A shell may have gaps between its marks, so its centre is a mean and needn't be a level. Weight in a distant band can pull a mark far out, and the centre too.", "Densities of states are of both spins, and are converged to about 5%, except beside narrow peaks and in dips. Those at the Fermi level are averaged over about 0.1 eV, so beside a steep edge they take in its tail.", "The rest of the states lies in shells that aren't named, such as most elements' outer s, or in no orbital, as between the atoms. Most metals' empty p shells aren't projected on, so their neighbours' counts and shares take in part of that weight.", "These states are calculated without spin–orbit coupling, which would split Pt 5d."], "structure": {"cell": {"a": 6.022}, "sites": [["Rh", "4a", 0, 0, 0], ["Pt", "4b", 0.5, 0.5, 0.5], ["Zn", "4c", 0.25, 0.25, 0.25], ["Al", "4d", 0.75, 0.75, 0.75]], "relaxed_in": "r²SCAN", "starting_structure": "a calculated one from the Alexandria database"}, "values": {"filled_shells": {"Rh 4d": {"electrons_per_atom": 8.6, "centre_eV": -3.07, "lower_mark_eV": -5.9, "upper_mark_eV": -1.6}, "Pt 5d": {"electrons_per_atom": 9.1, "centre_eV": -4.49, "lower_mark_eV": -6.9, "upper_mark_eV": -2.4}, "Zn 3d": {"electrons_per_atom": 10.0, "centre_eV": -7.91, "lower_mark_eV": -8.2, "upper_mark_eV": -6.5}, "Al 3p": {"electrons_per_atom": 2.4, "centre_eV": -4.91, "lower_mark_eV": -8.4, "upper_mark_eV": -1.5}}, "states_at_the_fermi_level_per_eV_per_atom": 0.51, "mean_states_per_eV_per_atom_in_ranges_from_the_fermi_level": {"−1.5 to 0 eV": 0.22, "−0.3 to 0 eV": 0.24, "0 to 0.3 eV": 0.62, "0 to 1.5 eV": 0.39}, "shares_at_the_fermi_level_percent": {"Rh 4d": 45, "Pt 5d": 19, "Al 3p": 19, "the rest": 16}, "states_at_the_fermi_level_per_eV_per_atom_of_its_element": {"Rh 4d": 0.92, "Pt 5d": 0.4, "Zn 3d": 0.007, "Al 3p": 0.39}}, "ground_state": {"method": "r²SCAN", "program": "our DFT code", "energy_above_hull_meV_per_atom": 41, "magnetic_order": "none"}, "notes_on_the_results": {"notes": ["Within 1.5 eV of the Fermi level the density of states, per eV and atom and averaged over about 0.1 eV, is highest (0.64) at +0.10 eV. It stays above half of that from −0.08 to +0.88 eV. Within 1.5 eV of the Fermi level it is lowest (0.13) at −0.60 eV."]}, "run_times": {"this_property": ["Our DFT code, r²SCAN single point with density of states (4 atoms, 10×10×10 k-mesh, 19×19×19 k-mesh for the density of states): 28 s on 4 vCPUs (Intel Xeon)."]}}